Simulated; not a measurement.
{"formula": "La2PuTaN5", "space_group": "Cmc2_1", "property": "Bader charges", "method": {"name": "r²SCAN, with Bader's analysis of the density", "program": "our DFT code", "known_error": "In our tests on over 100 crystals, our DFT code's and VASP's mean charges of an element differed by 0.01 e in the median, and by about 0.3 e at most, in perchlorates, where our DFT code's match a calculation with all the electrons."}, "notes": ["Sites are numbered by element in the order of the structure's list, and are given only where an element's atoms differ by 0.05 e or more.", "A Bader charge is not an oxidation state: in a salt it's usually smaller, and in an alloy it also counts how the atoms share the space.", "Our own script averages the atoms' charges, and gives any maximum of the density on a bond between two like atoms of a non-metal or metalloid to those atoms.", "The values leave out spin–orbit coupling.", "The remaining notes are on the crystal's structure and ground state.", "A partly filled 5f shell has several states in r²SCAN, and a calculation can end in one that is up to 0.1 eV per atom above the lowest, with another gap and another ranking of the magnetic orders.", "r²SCAN puts the filled 5f levels of plutonium too high and the empty ones too low, so the real gap may be much wider than r²SCAN's.", "r²SCAN can choose the wrong magnetic order, or give one to a crystal that really has none."], "caution": "The crystal's structure or ground state is in some doubt; see the notes after the results.", "values": {"mean_charges_e": {"La": 1.9, "Pu": 1.99, "Ta": 2.41, "N": -1.64}, "charges_of_unlike_sites_e": {"La1": 1.92, "La2": 1.87, "N1": -1.67, "N2": -1.6, "N3": -1.61, "N4": -1.64, "N5": -1.66}, "mean_basin_volumes_Å3": {"La": 19.0, "Pu": 16.4, "Ta": 11.5, "N": 14.6}}, "structure": {"cell": {"a": 3.559, "b": 14.358, "c": 10.856}, "sites": [["La", "4a", 0, 0.1127, 0], ["La", "4a", 0, 0.1408, 0.4174], ["Pu", "4a", 0, 0.2155, 0.6962], ["Ta", "4a", 0, 0.4889, 0.2312], ["N", "4a", 0, 0.0507, 0.664], ["N", "4a", 0, 0.2815, 0.0557], ["N", "4a", 0, 0.3043, 0.3252], ["N", "4a", 0, 0.3816, 0.6831], ["N", "4a", 0, 0.4933, 0.9061]], "relaxed_in": "r²SCAN", "starting_structure": "a calculated one from the Alexandria database"}, "ground_state": {"method": "r²SCAN", "program": "our DFT code", "energy_above_hull_meV_per_atom": 22, "magnetic_order": "ferromagnetic"}, "notes_on_the_results": {"notes": ["The remaining notes are on the crystal's structure and ground state.", "The ground state's moments on plutonium are the spins alone, without the orbital moments that spin–orbit coupling brings. The real moments on plutonium, and their order, may be quite different, or they may vanish."]}, "run_times": {"this_property": ["Our DFT code, r²SCAN single point with Bader charges (18 atoms, 180 k-points, spin-polarised): 1.8 min on 16 vCPUs (Intel Xeon)."]}}